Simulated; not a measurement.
{"formula": "TbAu2Al2", "space_group": "P4/nmm", "property": "plasma frequency and Fermi velocity", "method": {"name": "r²SCAN", "program": "Our DFT code and BoltzTraP2 26.3.1", "known_error": "In our tests on 28 metals, its plasma frequencies missed the measured ones by 13% in the median and were mostly too high, most of all in the magnets Fe and FeSn, at 1.7 and 2.6 times the measured."}, "notes": ["BoltzTraP2 interpolated the bands from 1672 irreducible k-points. The sums over the Fermi surface are at 300 K, without spin–orbit coupling. The plasma frequency is Drude's, unscreened. All electrons are taken to have one mean free path λ, which isn't calculated. Correlations that make electrons heavier are left out.", "The remaining notes are on the crystal's structure and ground state.", "Tb is calculated as trivalent, with its 4f electrons held in the core, so their moment and levels are left out. Its PAW file is pslibrary's, regenerated with an added f projector that was set by agreement with VASP.", "The ground state's values with spin–orbit coupling are our DFT code's without it, plus the changes that VASP finds in r²SCAN, since our DFT code can't add it with our PAW files that hold 4f electrons in the core."], "structure": {"origin_choice": 2, "cell": {"a": 4.314, "c": 10.464}, "sites": [["Tb", "2c", 0.25, 0.25, 0.249], ["Au", "2a", 0.75, 0.25, 0], ["Au", "2c", 0.25, 0.25, 0.6333], ["Al", "2b", 0.75, 0.25, 0.5], ["Al", "2c", 0.25, 0.25, 0.868]], "relaxed_in": "r²SCAN", "starting_structure": "a calculated one from the Materials Project"}, "values": {"plasma_frequency_eV": 5.53, "rms_fermi_velocity_1e5_m_per_s": 7.46, "resistivity_times_mean_free_path_1e-16_ohm_m2": 12.6, "lowest_plasma_frequency_eV": 4.6, "highest_plasma_frequency_eV": 5.94, "resistivity_times_mean_free_path_along_best_axis_1e-16_ohm_m2": 10.9, "resistivity_times_mean_free_path_along_worst_axis_1e-16_ohm_m2": 18.2}, "ground_state": {"method": "r²SCAN", "program": "our DFT code", "energy_above_hull_meV_per_atom": 0, "magnetic_order_without_4f_moments": "none"}, "notes_on_the_results": {"notes": ["The plasma frequency is 5.94 eV in the ab plane and 4.60 along c, with a root mean square of 5.53. On their own k-mesh, these sums have 0.41 states per eV and atom at the Fermi level.", "The resistivity times λ is 10.9 × 10⁻¹⁶ Ω m² in the ab plane and 18.2 along c, with a harmonic mean of 12.6."]}, "run_times": {"this_property": ["Our DFT code, r²SCAN single point with band energies (10 atoms, 256 k-points, bands at 50 k-points): 19 s on 4 vCPUs (AMD EPYC).", "Our DFT code, r²SCAN single point with band energies, 9 runs (10 atoms, 256 k-points): from 8 s (bands at 115 k-points) to 21 s (bands at 836 k-points) on 16 vCPUs (AMD EPYC), summing to 2.1 min.", "BoltzTraP2, band interpolation and Boltzmann transport, 5 runs (10 atoms, 6 bands): from 5 s (50 irreducible k-points) to 19 s (1,672 irreducible k-points) on 4 vCPUs (AMD EPYC), summing to 45 s.", "Together these used 38 vCPU-minutes."]}}